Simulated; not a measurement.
{"formula": "Ba2InTiO6", "space_group": "Fm-3m", "property": "optical response and colour of a metal", "method": {"name": "r²SCAN", "program": "dft", "known_error": "In our tests on 21 metals, its reflectance near 633 nm missed the measured one by 4 percentage points in the median, but by 19 to 28 in copper, TiN and AuAl₂, and in an earlier test by 38 in VN."}, "notes": ["The spectrum is that of independent particles, without local fields or spin–orbit coupling. The free electrons' damping isn't calculated, but taken as 0.1 eV. The transitions between bands are smeared by 0.1 eV, and their lifetimes, which would smooth peaks and dips, are left out.", "A reflectance is a flat surface's at normal incidence, and the colour is that of its mirror reflection in daylight. They and ε are means over polarisations. The film is free-standing and has that mean ε, and the sunlight is AM1.5G. The sphere is far smaller than the wavelength, and a value for a range is a mean over photon energy.", "These are the figures of the magnetic order that is given, and can change much with that order. The plasma energy and colour can be far off if the moments are false.", "The lowest plasmon is taken as the first energy at which ε₁ rises through zero with an ε₂ under 2, or under 5 if that zero is sharp. The strongest peak of energy loss can lie far higher.", "The remaining notes are on the crystal's structure and ground state.", "r²SCAN can give a metal moments that are too large, or that the real one lacks, and can choose the wrong order."], "caution": "The crystal's structure or ground state is in some doubt; see the notes after the results.", "structure": {"cell": {"a": 8.236}, "sites": [["Ba", "8c", 0.25, 0.25, 0.25], ["In", "4a", 0, 0, 0], ["Ti", "4b", 0.5, 0.5, 0.5], ["O", "24e", 0.2617, 0, 0]], "relaxed_in": "r²SCAN", "starting_structure": "a calculated one from the Alexandria database"}, "values": {"unscreened_plasma_energy_of_free_electrons_eV": 1.88, "lowest_plasmon_eV": 1.24, "interband_onset_eV": null, "width_of_clear_window_above_plasmon_eV": 2.81, "reflectance_percent": {"450 nm": 11, "550 nm": 9, "633 nm": 6, "650 nm": 6}, "permittivity_at_633_nm": {"ε1": 2.7, "ε2": 0.36}, "interband_ε2": {"0.5 eV": 5.2, "0.75 eV": 1.8, "1 eV": 1.3, "1.25 eV": 0.51, "1.5 eV": 0.59, "2 eV": 0.27, "3 eV": 0.03, "5 eV": 3.4}, "colour_CIELAB": {"L*": 34, "a*": 0, "b*": -8, "C*": 8}, "sunlight_absorbed_by_an_opaque_piece_percent": 79, "daylight_through_a_10_nm_film_percent": 95, "absorption_of_a_small_sphere_in_water_um2_per_um3": {"400 to 700 nm": 1.2, "700 to 1350 nm": 14}, "mean_interband_ε2_from_800_to_2500_nm": 1.4}, "ground_state": {"method": "r²SCAN", "program": "dft", "energy_above_hull_meV_per_atom": 48, "magnetic_order": "ferromagnetic"}, "notes_on_the_results": {"notes": ["With the transitions between bands, the lowest plasmon lies at 1.24 eV, where the mean ε₁ rises through zero and ε₂, with the free electrons' part, is 0.69.", "Up to 8 eV, the mean ε₂ of the transitions between bands has local peaks of 0.52 at 2.2 eV and 5.0 at 5.2 eV. It is already over 1 at 0.3 eV, the lowest energy that is looked at, so no onset is given. But it falls under 1 higher up. Counting only energies below 5 eV, it stays there longest from 1.11 eV, and that stretch ends at 4.05 eV. It stays under 1 from the plasmon up to 4.05 eV, which is a clear window of 2.81 eV.", "Between 0.5 and 5 eV, a small sphere of it in water absorbs with its most prominent peak at 0.92 eV, where its cross-section for each volume is 57 μm² per μm³ and ε is −3.3 + 1.7i. The sphere's plasmon needs ε₁ near −3.5 and a small ε₂.", "The remaining notes are on the crystal's structure and ground state.", "The crystal's carriers and moments are those of holes in its anions' p bands. A functional without exact exchange spreads such holes too far, and so can a hybrid on the same symmetric structure. A real crystal would probably trap them, on single anions or in bonds between two, and not be a magnetic metal."]}, "run_times": {"this_property": ["r²SCAN single point with independent-particle optics (10 atoms, 9×9×9 k-mesh, 100 bands, k·p interpolation between the k-points, spin-polarised): 41 s on 4 vCPUs (AMD EPYC)."]}}